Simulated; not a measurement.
{"formula": "Ba4Mn3TiO12", "space_group": "R-3m", "property": "refractive index and optical absorption", "method": {"name": "r²SCAN+U by independent particles, moved to HSE06's gap, without excitons, local fields, phonons or spin–orbit coupling", "program": "dft", "known_error": "We have no test on magnets, and in our tests on 54 other crystals with direct gaps over 1.2 eV, it missed the refractive index measured below the gap by 3% on average."}, "notes": ["In a magnet one shift for all transitions is crude, and those within an ion's own shell, which colour many such crystals, are missing.", "The onsets share the error of HSE06's gap. In our tests on 44 magnetic insulators of 3d metals, HSE06 missed the measured gap, mostly an edge of absorption, by 0.7 eV on average, and was usually too wide.", "The remaining notes are on the crystal's structure and ground state.", "In our tests on oxides, the gap in r²SCAN with a U missed measured ones by 0.5 eV on average, and was about as often too wide as too narrow.", "r²SCAN+U can choose the wrong magnetic order, or give one to a crystal that really has none."], "values": {"refractive_index_at_long_wavelengths": 2.28, "electronic_permittivity": 5.2, "refractive_index_at_589_nm": 2.39, "refractive_index_at_589_nm_by_polarisation": {"across c": 2.34, "along c": 2.46}, "birefringence_at_long_wavelengths": 0.099, "birefringence_at_589_nm": 0.119, "abbe_number": 16, "onset_of_direct_absorption_at_1_per_μm_eV": 3.71, "onset_above_band_gap_eV": 0.11, "onset_of_direct_absorption_at_10_per_μm_eV": 3.86, "direct_absorption_at_589_nm_per_μm": 0, "efficiency_of_an_ideal_solar_cell_0.5_μm_thick_by_direct_absorption_percent": 0.5}, "structure": {"cell": {"a": 5.667, "c": 27.799}, "sites": [["Ba", "6c", 0, 0, 0.2125], ["Ba", "6c", 0, 0, 0.3729], ["Mn", "3a", 0, 0, 0], ["Mn", "6c", 0, 0, 0.0901], ["Ti", "3b", 0, 0, 0.5], ["O", "18h", 0.1471, 0.8529, 0.956], ["O", "18h", 0.1662, 0.8338, 0.1263]], "relaxed_in": "r²SCAN+U (U = 1.7 eV on Mn and 1.4 eV on Ti)", "starting_structure": "a guess, made by putting other elements into another crystal's structure, and relaxing or resizing it with learned potentials"}, "ground_state": {"method": "r²SCAN+U", "program": "dft", "energy_above_hull_meV_per_atom": 0, "magnetic_order": "antiferromagnetic"}, "notes_on_the_results": {"notes": ["Every transition is moved up by 1.12 eV, which makes the least direct gap 3.61 eV, as in HSE06. That is also its band gap.", "The transition across r²SCAN+U's least direct gap is forbidden or nearly so: its Kane energy 2|p|²/m is under 0.01 eV. The first transition at that point whose mean Kane energy is 1 eV or more lies 0.27 eV higher.", "The polarisations' onsets lie close together: their spread, from where one reaches 1 per μm to where all do, is 0.03 eV.", "Up to 11 eV, the mean ε₂, smoothed, has peaks of 7.0 at 5.1 eV, 5.9 at 6.6 eV and 3.0 at 8.5 eV."]}, "run_times": {"this_property": ["HSE06 single point with band energies (40 atoms, 16 k-points, bands at 3 k-points, spin-polarised): 91 s on 32 vCPUs (AMD EPYC).", "r²SCAN+U single point with independent-particle optics, 2 runs (40 atoms, 100 k-points, spin-polarised): 76 s (1 k-point for the optics, 136 empty bands) and 38 min (193 empty bands) on 16 vCPUs (AMD EPYC).", "Together these used 11 vCPU-hours."]}}